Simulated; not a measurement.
{"formula": "UNi2In", "space_group": "Fm-3m", "property": "plasma frequency and Fermi velocity", "method": {"name": "r²SCAN", "program": "The DFT code and BoltzTraP2 26.3.1", "known_error": "In our tests on 28 metals, its plasma frequencies missed the measured ones by 13% in the median and were mostly too high, most of all in the magnets Fe and FeSn, at 1.7 and 2.6 times the measured."}, "notes": ["BoltzTraP2 interpolated the bands from 13338 irreducible k-points. The sums over the Fermi surface are at 300 K, without spin–orbit coupling, averaged over magnetic domains. The plasma frequency is Drude's, unscreened. All electrons are taken to have one mean free path λ, which isn't calculated. Correlations that make electrons heavier are left out.", "In reality an actinide's 5f bands are much changed by spin–orbit coupling and by correlation, which are left out, so these figures are only a rough guide wherever those bands reach the Fermi level.", "These are the figures of the magnetic order that is given, and can change much with that order.", "The remaining notes are on the crystal's structure and ground state.", "A partly filled 5f shell has several states in r²SCAN, and a calculation can end in one that is up to 0.1 eV per atom above the lowest, with another gap and another ranking of the magnetic orders. In our tests, r²SCAN's volumes for metals with moments on uranium ran from 4% too small to 7% too large.", "DFT can miss strong correlation in the 5f bands of uranium, so the real states at the Fermi level may be quite different.", "r²SCAN can give a metal moments that are too large, or that the real one lacks, and can choose the wrong order."], "caution": "The crystal's structure or ground state is in some doubt; see the notes after the results.", "structure": {"cell": {"a": 6.492}, "sites": [["U", "4a", 0, 0, 0], ["Ni", "8c", 0.25, 0.25, 0.25], ["In", "4b", 0.5, 0.5, 0.5]], "relaxed_in": "r²SCAN", "starting_structure": "a calculated one from the Materials Project"}, "values": {"plasma_frequency_eV": 3.02, "rms_fermi_velocity_1e5_m_per_s": 2.28, "resistivity_times_mean_free_path_1e-16_ohm_m2": 14.1}, "ground_state": {"method": "r²SCAN", "program": "dft", "energy_above_hull_meV_per_atom": 103, "magnetic_order": "antiferromagnetic"}, "notes_on_the_results": {"notes": ["On their own k-mesh, these sums have 1.15 states per eV and atom at the Fermi level.", "The remaining notes are on the crystal's structure and ground state.", "The ground state's moments on uranium are the spins alone, without the orbital moments that spin–orbit coupling brings. The real moments on uranium, and their order, may be quite different, and in many such metals they vanish.", "In its magnetic order, a distortion strains the crystal by up to 1.0%, which is averaged out in the structure that is given."]}, "run_times": {"this_property": ["r²SCAN single point with band energies, 46 runs (8 atoms, 640 k-points, spin-polarised): from 29 s (bands at 60 k-points) to 94 s (bands at 635 k-points) on 16 vCPUs (AMD EPYC), summing to 43 min.", "BoltzTraP2, band interpolation and Boltzmann transport, 5 runs (8 atoms, 18 bands): from 4 s (60 irreducible k-points) to 44 s (2,370 irreducible k-points) on 4 vCPUs (Intel Xeon), summing to 70 s.", "BoltzTraP2, band interpolation and Boltzmann transport, 2 runs (8 atoms, 18 bands): 4.0 min (6,405 irreducible k-points) and 19 min (13,338 irreducible k-points) on 32 vCPUs (AMD EPYC).", "Together these used 24 vCPU-hours."]}}